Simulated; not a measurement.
{"formula": "Y2ZnSe4", "space_group": "Fd-3m", "property": "point defect", "of": {"defect": "F on Se's site"}, "method": {"name": "HSE06 supercell at one k-point, with the atoms held where r²SCAN+rVV10 left them after a search in PBEsol, and corrected for its size", "program": "VASP 6.6.1, with our DFT code for the band gap and the permittivities, and pydefect 0.10.1 for the correction"}, "notes": ["Charges from +1 to −1 were calculated, in a supercell of 56 atoms whose images lie 11.4 Å apart. There, at one mean-value k-point, away from Γ, VASP relaxed ten defect structures with PBEsol, and then, with r²SCAN+rVV10, the best at each charge that the defect held. A relaxation stops, often at its first step in the second functional, once it is predicted to gain under 4 meV more in the first or 8 meV in the second, and that gain is counted. One that runs out of steps may have up to 50 meV left. The size correction (after Kumagai and Oba) uses a static permittivity of 14.6.", "Only the nearest neighbours are listed, so longer bonds may be left out.", "A shallow level's depth isn't the hybrid's own, since the model takes its mass and permittivity from the study in r²SCAN.", "The remaining notes are on the crystal's structure and ground state.", "A real form can lie above another if it is made at high pressure or temperature. DFT can also misrank two forms, as r²SCAN puts rutile above anatase, and hcp Co above bcc."], "caution": "Some of these results are doubtful; see the notes after them.", "structure": {"origin_choice": 2, "cell": {"a": 11.412}, "sites": [["Y", "16c", 0, 0, 0], ["Zn", "8b", 0.375, 0.375, 0.375], ["Se", "32e", 0.2492, 0.2492, 0.2492]], "relaxed_in": "r²SCAN+rVV10", "starting_structure": "a calculated one from the Materials Project"}, "values": {"host_band_gap_eV": 1.06, "stable_charges": [1, 0], "transition_levels": [{"charges": "+1/0", "above_valence_band_eV": 1.04, "below_conduction_band_eV": 0.01, "kind": "shallow donor"}]}, "ground_state": {"method": "r²SCAN+rVV10", "program": "our DFT code", "energy_above_hull_meV_per_atom": 47, "magnetic_order": "none"}, "notes_on_the_results": {"notes": ["VASP then ran HSE06 on two of the defect's structures and on the perfect cell, with the atoms held. Those are the states that were stable in r²SCAN or might become so, and the hybrid hasn't tested any other charge. The valence-band top is the perfect cell's highest level, moved by r²SCAN's step from its k-point to the true top, and the gap of 1.1 eV is HSE06's by our DFT code.", "As the Fermi level rises through the gap, the defect's charge goes from +1 to 0. (+1/0) is shallow: no deeper state of its electron was found, and a hydrogen-like model with a calculated band mass of 0.22 free-electron masses binds it by roughly 0.014 eV. No negative state was found to be stable in the gap.", "Counting from the valence-band top, the study from r²SCAN+rVV10's energies, in the same gap, has (+1/0) shallow, about 0.014 eV from the conduction-band bottom by a hydrogen-like model.", "At a charge of +1, it has 3 Y at 2.35 Å, where Se had 1 Zn at 2.49 Å and 3 Y at 2.84 Å (of which 1 Zn is now 4.45 Å away), and lies 1.0 Å off the site, and one Zn atom has moved 0.9 Å away from the defect's site.", "In HSE06 some of the charge is in a band at a charge of 0, so that state is left out.", "At a charge of −1 the extra electrons spread widely from each of the search's usual starting structures that settled in PBEsol, whose conduction band lies too low. So four distorted starting structures were relaxed again at a k-point where that band lies 0.90 eV higher. None gave a settled structure with those electrons localised in the gap. A DX centre isn't ruled out.", "These further numbers aren't settled. A state at a charge of 0 isn't counted, since some of the charge is in a band. If it is counted, then by HSE06's own states, at +1 and 0, (+1/0) lies 0.59 eV inside the conduction band. The energy of so spread an electron depends on the cell. At its one k-point, the perfect crystal's lowest empty level lies 0.69 eV above the conduction-band bottom, and the electron gains up to 0.09 eV by exchange with itself.", "The remaining notes are on the crystal's structure and ground state.", "Another structure of this formula, one built by analogy with a form of Y₂ZnS₄, in space group Pnma, lies 24 meV per atom below the crystal.", "At its size, the gap in r²SCAN+rVV10 is typically 20 to 40% too narrow, by our tests, and can be under half the real one."], "on_the_method": {"known_error": "Twenty donors' levels were 0.13 eV from measured ones on average, but the eight deeper than 0.1 eV were 0.3 off and the worst 1.2."}}, "run_times": {"this_property": ["Our DFT code, r²SCAN single point, 2 runs (14 atoms): 7 s (3×3×3 k-mesh) and 12 s (5×5×5 k-mesh) on 4 vCPUs (AMD EPYC).", "Our DFT code, r²SCAN single point with band energies, 2 runs (14 atoms, 4×4×4 k-mesh): 11 s (bands at 2 k-points) and 21 s (bands at 32 k-points) on 4 vCPUs (AMD EPYC).", "Our DFT code, HSE06 single point (14 atoms, 4×4×4 k-mesh): 40 s on 16 vCPUs (Intel Xeon).", "Our DFT code, r²SCAN single point with band energies (14 atoms, 4×4×4 k-mesh, bands at 4 k-points): 13 s on 4 vCPUs (Intel Xeon).", "Our DFT code, r²SCAN DFPT Γ-point phonons, permittivity and Born charges with their ground state (14 atoms, 5×5×5 k-mesh, 7×7×7 k-mesh for the density and further k-points of its own for the field's response): 74 s on 16 vCPUs (AMD EPYC).", "pydefect, finite-size charge corrections, 10 runs: 2 to 3 s each on 4 vCPUs (Intel Xeon), summing to 25 s.", "Its runs, timed or not, include those on the perfect crystal, and the semilocal search for the defect's structures."]}}